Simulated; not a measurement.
{"formula": "LiEu2(CN2)I3", "space_group": "Fd-3m", "property": "magnetocrystalline anisotropy and orbital moments", "method": {"name": "r²SCAN with spin–orbit coupling, by second variation with a local stand-in for r²SCAN's exchange–correlation kernel in the spins' response", "program": "dft", "known_error": "We haven't tested its orbital moments against measurements."}, "notes": ["These values belong to the calculated collinear order, which may well not be the real one, and another order would have others.", "The crystal and its order are cubic, so to second order in the coupling no direction is favoured. The fourth-order constant that is left isn't calculated.", "Orbital moments are means over a site's atoms, within atomic spheres, in second variation, and positive where parallel to the atom's spin.", "The finest k-mesh has 16 points, with 454 empty bands and a smearing of 0.05 eV.", "The remaining notes are on the crystal's structure and ground state.", "r²SCAN can make the volume of a compound of divalent Eu 5% too small.", "r²SCAN puts europium's filled 4f states too high, so the real gap may be much wider than r²SCAN's.", "With spin–orbit coupling a gap in r²SCAN is usually too narrow, so it needn't be nearer the real one than the gap without.", "r²SCAN can choose the wrong magnetic order, or give one to a crystal that really has none."], "caution": "The crystal's structure or ground state is in some doubt; see the notes after the results.", "values": {"anisotropy_constant_MJ_per_m3": null, "spin_magnetisation_T": 0.74, "orbital_moments_μB": {"spins along a": {"Eu": -0.015}}}, "structure": {"origin_choice": 2, "cell": {"a": 15.193}, "sites": [["Li", "16c", 0, 0, 0], ["Eu", "32e", 0.283, 0.283, 0.283], ["C", "16d", 0.5, 0.5, 0.5], ["N", "32e", 0.4532, 0.4532, 0.4532], ["I", "48f", 0.3246, 0.125, 0.125]], "relaxed_in": "r²SCAN", "starting_structure": "a measured one from the Crystallography Open Database"}, "ground_state": {"method": "r²SCAN", "program": "dft", "energy_above_hull_meV_per_atom": 0, "magnetic_order": "ferromagnetic"}, "notes_on_the_results": {"notes": ["Spin–orbit coupling is added to the collinear state by second variation. In r²SCAN the spin moments within atomic spheres are Eu 6.80 μB. Without spin–orbit coupling, and on a rough k-mesh, the gap is about 1.2 eV.", "The remaining notes are on the crystal's structure and ground state.", "The competing phase LiI in space group P6_3mc has its ions in tetrahedra, and isn't the usual form, which is rock salt.", "The ground state's band edges weren't searched for again with spin–orbit coupling, so its gap with that may be too wide."]}, "run_times": {"this_property": ["r²SCAN single point with force-theorem magnetic anisotropy (36 atoms, 16 k-points, spin-polarised): 1.8 min on 16 vCPUs (AMD EPYC)."]}}